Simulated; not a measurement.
{"formula": "PH4At", "space_group": "P4/nmm", "property": "refractive index and optical absorption", "method": {"name": "r²SCAN+rVV10 by independent particles, moved to HSE06's gap, without excitons, local fields, phonons or spin–orbit coupling", "program": "dft", "known_error": "In our tests on three crystals of molecules or rare-gas atoms the refractive index was 6 to 9% too high, partly because their relaxed cells are denser than the measured ones."}, "notes": ["If p, d or f levels of At form a band edge, spin–orbit coupling mixes them, which can shrink the spread between polarisations.", "The onsets rest on HSE06's gap, which is too narrow in such crystals, and leave out excitons, which lower a real edge and so take back much of that error, or reverse it. In our two tests, that gap lay 0.3 and 0.4 eV above the measured edge of absorption.", "Coordinates of k are in the reciprocal axes of the conventional cell.", "The remaining notes are on the crystal's structure and ground state.", "Nearly all the compounds of At from which the hull is built are copies of like elements' compounds, so a missing competing phase is likelier than usual.", "Spin–orbit coupling, left out unless a result names it, is strong in At. In our r²SCAN tests it raised four astatides' formation energies by 0.2 eV per At atom, lowered KAtF₄'s by as much, and narrowed the astatides' gaps by up to 0.9 eV.", "In a crystal of molecules, the gap in r²SCAN+rVV10 was typically 35 to 45% narrower than by G₀W₀ in our tests.", "With spin–orbit coupling a gap in r²SCAN+rVV10 is usually too narrow, so it needn't be nearer the real one than the gap without."], "caution": "Some of these results are doubtful; see the notes after them.", "structure": {"origin_choice": 2, "cell": {"a": 6.363, "c": 4.714}, "sites": [["P", "2a", 0.75, 0.25, 0], ["H", "8i", 0.25, 0.5704, 0.1749], ["At", "2c", 0.25, 0.25, 0.6061]], "relaxed_in": "r²SCAN+rVV10", "starting_structure": "a guess, made by putting other elements into another crystal's structure, with its cell estimated from like compounds, by learned potentials and a fit to DFT's volumes"}, "values": {"refractive_index_at_long_wavelengths": 2.16, "electronic_permittivity": 4.66, "refractive_index_at_589_nm": 2.27, "refractive_index_at_589_nm_by_polarisation": {"across c": 2.25, "along c": 2.3}, "birefringence_at_long_wavelengths": 0.037, "birefringence_at_589_nm": 0.043, "abbe_number": 15, "onset_of_direct_absorption_at_1_per_μm_eV": 4.13, "onset_above_band_gap_eV": 0.03, "onset_of_direct_absorption_at_10_per_μm_eV": 4.33, "direct_absorption_at_589_nm_per_μm": 0, "efficiency_of_an_ideal_solar_cell_0.5_μm_thick_by_direct_absorption_percent": 0.0}, "ground_state": {"method": "r²SCAN+rVV10", "program": "dft", "energy_above_hull_meV_per_atom": 0, "magnetic_order": "none"}, "notes_on_the_results": {"notes": ["Every transition is moved up by 0.46 eV, which makes the least direct gap 4.12 eV, as in HSE06. That is also its band gap, to within 0.02 eV.", "The transition across r²SCAN+rVV10's least direct gap, at a point near k = (0, 0, 0.06), is allowed: its Kane energy 2|p|²/m is 2.79 eV, as a mean over polarisations (4.2 across c and 0.00 along c). That is summed over the 2 transitions within about 0.03 eV of the lowest. Another strong transition lies only 0.13 eV higher, and isn't counted.", "Some polarisation reaches 1 per μm at 4.12 eV, and at 4.24 eV all of them do, a spread of 0.11 eV. By axis, it is first reached at 4.12 eV across c and 4.24 eV along c.", "Up to 11 eV, the mean ε₂, smoothed by 0.1 eV, has a peak of 13 at 5.2 eV.", "Spin–orbit coupling, which is left out, narrows the least direct gap by 0.87 eV, and may move the onsets by as much."]}, "run_times": {"this_property": ["HSE06 single point with band energies (12 atoms, 36 k-points, bands at 6 k-points): 11 s on 16 vCPUs (Intel Xeon).", "r²SCAN+rVV10 single point with independent-particle optics, 2 runs (12 atoms, 96 k-points): 14 s (1 k-point for the optics, 23 empty bands) and 89 s (40 empty bands, k·p interpolation between the k-points) on 4 vCPUs (Intel Xeon).", "Together these used 9.8 vCPU-minutes."]}}